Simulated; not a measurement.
{"formula": "ZrTiBi4", "space_group": "I422", "property": "orbital make-up of the electronic states", "method": {"name": "r²SCAN+rVV10, with Löwdin's projections of the states", "program": "our DFT code", "known_error": "In our tests on 61 crystals, our DFT code and VASP agreed within 0.05 eV on a centre and 1 point on a share nine times in ten, but another choice of orbitals often changes a share by 10 to 60% of itself, and typically moves a centre by 0.1 eV, or by 0.3 for an early metal's d and 0.7 for a metal's p."}, "notes": ["Our DFT code projects the states on free atoms' orbitals, made orthogonal by Löwdin's method, and our own script averages over energy, so counts and shares are approximate.", "A shell's centre is the mean energy of the middle 80% of its filled states, over all its element's atoms, and its marks are the means around their 10% and 90% points. Its count includes its share of the bonds, so a formally empty shell has one too.", "Energies are from the Fermi level, and states are counted down to −17 eV. A shell may have gaps between its marks, so its centre is a mean and needn't be a level. Weight in a distant band can pull a mark far out, and the centre too.", "Densities of states are of both spins, and are converged to about 5%, except beside narrow peaks and in dips. Those at the Fermi level are averaged over about 0.1 eV, so beside a steep edge they take in its tail.", "The rest of the states lies in shells that aren't named, such as most elements' outer s, or in no orbital, as between the atoms. Most metals' empty p shells aren't projected on, so their neighbours' counts and shares take in part of that weight.", "These states are calculated without spin–orbit coupling, which would split Bi 6p."], "values": {"filled_shells": {"Zr 4d": {"electrons_per_atom": 3.3, "centre_eV": -2.13, "lower_mark_eV": -6.7, "upper_mark_eV": -0.6}, "Ti 3d": {"electrons_per_atom": 2.9, "centre_eV": -1.49, "lower_mark_eV": -4.3, "upper_mark_eV": -0.5}, "Bi 6s": {"electrons_per_atom": 1.8, "centre_eV": -11.19, "lower_mark_eV": -12.8, "upper_mark_eV": -7.9}, "Bi 6p": {"electrons_per_atom": 3.3, "centre_eV": -3.02, "lower_mark_eV": -6.2, "upper_mark_eV": -1.0}}, "states_at_the_fermi_level_per_eV_per_atom": 0.32, "mean_states_per_eV_per_atom_in_ranges_from_the_fermi_level": {"−1.5 to 0 eV": 0.65, "−0.3 to 0 eV": 0.2, "0 to 0.3 eV": 0.65, "0 to 1.5 eV": 0.82}, "shares_at_the_fermi_level_percent": {"Bi 6p": 41, "Ti 3d": 34, "Zr 4d": 18, "Bi 6s": 4, "the rest": 4}, "states_at_the_fermi_level_per_eV_per_atom_of_its_element": {"Zr 4d": 0.34, "Ti 3d": 0.65, "Bi 6s": 0.017, "Bi 6p": 0.19}}, "structure": {"cell": {"a": 7.056, "c": 6.063}, "sites": [["Zr", "2a", 0, 0, 0], ["Ti", "2b", 0, 0, 0.5], ["Bi", "8j", 0.346, 0.846, 0.25]], "relaxed_in": "r²SCAN+rVV10", "starting_structure": "a calculated one from the Open Quantum Materials Database"}, "ground_state": {"method": "r²SCAN+rVV10", "program": "our DFT code", "energy_above_hull_meV_per_atom": 17, "magnetic_order": "none"}, "notes_on_the_results": {"notes": ["Within 1.5 eV of the Fermi level the density of states, per eV and atom and averaged over about 0.1 eV, is highest (1.18) at +1.15 eV. Within 1.5 eV of the Fermi level it is lowest (0.18) at −0.15 eV.", "The remaining notes are on the crystal's structure and ground state.", "Spin–orbit coupling takes the ground state's density of states at the Fermi level from 0.32 to 0.49 per eV per atom."]}, "run_times": {"this_property": ["Our DFT code, r²SCAN+rVV10 single point with density of states (6 atoms, 8×8×8 k-mesh, 14×14×14 k-mesh for the density of states): 23 s on 16 vCPUs (AMD EPYC)."]}}